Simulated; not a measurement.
{"formula": "K3AgMgCl6", "space_group": "R-3m", "property": "orbital make-up of the electronic states", "method": {"name": "r²SCAN+rVV10, with Löwdin's projections of the states", "program": "our DFT code", "known_error": "In our tests on 61 crystals, our DFT code and VASP agreed within 0.05 eV on a centre and 1 point on a share nine times in ten, but another choice of orbitals often changes a share by 10 to 60% of itself, and typically moves a centre by 0.1 eV, or by 0.3 for an early metal's d and 0.7 for a metal's p."}, "notes": ["Our DFT code projects the states on free atoms' orbitals, made orthogonal by Löwdin's method, and our own script averages over energy, so counts and shares are approximate.", "A shell's centre is the mean energy of the middle 80% of its filled states, over all its element's atoms, and its marks are the means around their 10% and 90% points. Its count includes its share of the bonds, so a formally empty shell has one too.", "Energies are from the valence-band top, and states are counted down to −12 eV, or −17 for K 3p and Cl 3p. A shell may have gaps between its marks, so its centre is a mean and needn't be a level. Weight in a distant band can pull a mark far out, and the centre too.", "The shares of the highest filled and the lowest empty state are means over any states that are degenerate with them. Those within 0.3 eV can differ, since a flatter band nearby can outweigh that state.", "The remaining notes are on the crystal's structure and ground state.", "r²SCAN+rVV10 puts Cu's and Ag's filled d levels too high, so such a compound's gap is typically 1 to 2 eV too narrow, and can close."], "caution": "Some of these results are doubtful; see the notes after them.", "structure": {"cell": {"a": 12.653, "c": 6.698}, "sites": [["K", "9d", 0.5, 0, 0.5], ["Ag", "3b", 0, 0, 0.5], ["Mg", "3a", 0, 0, 0], ["Cl", "18h", 0.0928, 0.9072, 0.2214]], "relaxed_in": "r²SCAN+rVV10", "starting_structure": "a calculated one, made by putting other elements into a structure from the Materials Project or the Crystallography Open Database and relaxing it with the learned potential PET-OMat"}, "values": {"filled_shells": {"K 3p": {"electrons_per_atom": 6.0, "centre_eV": -12.51, "lower_mark_eV": -12.6, "upper_mark_eV": -12.4}, "Ag 4d": {"electrons_per_atom": 9.9, "centre_eV": -1.42, "lower_mark_eV": -3.1, "upper_mark_eV": -0.1}, "Cl 3p": {"electrons_per_atom": 5.7, "centre_eV": -2.2, "lower_mark_eV": -3.4, "upper_mark_eV": -1.0}}, "shares_within_0.3_eV_of_the_valence_band_top_percent": {"Ag 4d": 53, "Cl 3p": 45, "the rest": 2}, "shares_within_0.3_eV_of_the_conduction_band_bottom_percent": {"Cl 3p": 4, "the rest": 96}, "shares_of_the_highest_filled_state_percent": {"Ag 4d": 51, "Cl 3p": 48, "the rest": 1}, "shares_of_the_lowest_empty_state_percent": {"Cl 3p": 2, "the rest": 98}}, "ground_state": {"method": "r²SCAN+rVV10", "program": "our DFT code", "energy_above_hull_meV_per_atom": 72, "magnetic_order": "none"}, "notes_on_the_results": {"notes": ["The highest energy at which K 3p holds most of the states is −12.31 eV, and the next band begins 8.05 eV above that.", "The rest of the states lies in shells that aren't named, such as most elements' outer s, or in no orbital, as between the atoms. At the conduction-band bottom it is so large that the named shells are a poor description. Most metals' empty p shells aren't projected on, so their neighbours' counts and shares take in part of that weight."]}, "run_times": {"this_property": ["Our DFT code, r²SCAN+rVV10 single point with density of states (11 atoms, 5×5×5 k-mesh, 10×10×10 k-mesh for the density of states): 28 s on 16 vCPUs (Intel Xeon)."]}}